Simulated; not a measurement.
{"formula": "Sr4NiO6", "space_group": "R-3c", "property": "surface energy and band edges", "of": {"face": "(1 1 -2 0)", "termination": "2 Sr, with 2 O at 0.20 Å beneath it as cut"}, "method": {"name": "r²SCAN+U (U = 2.4 eV on Ni) on a slab, with HSE06 for the band edges that are marked so", "program": "dft", "known_error": "In our tests on ten faces, ionisation energies were on average 0.4 eV off in HSE06 and 0.8 in r²SCAN, and up to 1.1 and 1.7 too low (MgO), and seven faces' affinities 0.3 and 0.4 eV off on average, and up to 0.9 and 1.2; the surface energy is untested. No slab in those tests had a U."}, "notes": ["The band edges are the crystal's own, and leave out the face's states in the gap.", "The cut breaks 24.5 Sr–O (2.55 to 2.70 Å) bonds per nm², for the two new faces together.", "With a U, the d or f electrons at a face may have several states, and no other was sought.", "The slab is bare and stoichiometric. A learned potential (PET-OMat) chose its cut and starting positions, from which r²SCAN+U relaxed it, with its middle held. A reconstruction may have been missed.", "The remaining notes are on the crystal's structure and ground state.", "In a compound of low-spin Fe, Co or Ni without moments, the gap in r²SCAN+U can be too wide as well as too narrow."], "caution": "Some of these results are doubtful; see the notes after them.", "values": {"surface_energy_J_per_m2": 0.98, "ionisation_energy_eV": 3.81, "electron_affinity_eV": 2.04, "ionisation_energy_hse06_eV": 4.42, "electron_affinity_hse06_eV": 1.53, "gap_at_face_eV": 1.48, "filled_surface_states_above_valence_top_eV": 0.19, "empty_surface_states_below_conduction_bottom_eV": 0.1, "tensile_surface_stress_averaged_over_directions_N_per_m": 0.9, "outer_atoms_move_out_from_slab_middle_A": {"Sr": -0.2}}, "structure": {"cell": {"a": 9.574, "c": 11.827}, "sites": [["Sr", "6a", 0, 0, 0.25], ["Sr", "18e", 0.3717, 0, 0.25], ["Ni", "6b", 0, 0, 0], ["O", "36f", 0.0244, 0.1775, 0.4051]], "relaxed_in": "r²SCAN+U (U = 2.4 eV on Ni)", "starting_structure": "a guess, made by putting other elements into another crystal's structure, and relaxing or resizing it with learned potentials", "slab": {"atoms": 110, "thickness_A": 23.9, "surface_cell": {"a": 6.79, "b": 9.63, "gamma": 89.5}}}, "ground_state": {"method": "r²SCAN+U", "program": "dft", "energy_above_hull_meV_per_atom": 18, "magnetic_order": "none"}, "notes_on_the_results": {"notes": ["The band edges in HSE06 rest on its gap for the crystal, of 2.89 eV. If this gap lies between the filled and the empty d levels of Ni, HSE06 may overstate it, since in pyrite it sets such levels over 1 eV farther apart than GW does (Zhang and Jiang, 2021, Front. Chem. 9, 747972)."]}, "run_times": {"this_property": ["The learned potential PET-OMat, first guess at the structure, which DFT may not use (22 atoms): 8 s on 4 vCPUs (AMD EPYC).", "The learned potential PET-OMat, screening and relaxations of candidate slabs, 4 runs: from 54 s (at most 128 atoms, 1 face) to 3.9 min (at most 128 atoms, 12 faces) on 16 vCPUs (Intel Xeon), summing to 8.9 min.", "r²SCAN+U relaxation in a fixed cell, 7 runs (cell with vacuum): from 28 s (66 atoms, 6 k-points, 5 steps) to 5.4 min (132 atoms, 18 k-points, 6 steps) on 16 vCPUs (AMD EPYC), summing to 15 min.", "r²SCAN+U single point, 16 runs: from 16 s (66 atoms, 4 k-points, cell with vacuum) to 11 min (110 atoms, 48 k-points, cell with vacuum) on 16 vCPUs (AMD EPYC), summing to 37 min.", "r²SCAN+U single point, 3 runs (22 atoms): from 19 s (36 k-points) to 26 s (45 k-points) on 4 vCPUs (AMD EPYC), summing to 66 s.", "r²SCAN+U single point with band energies, 3 runs (bands at 17 k-points, cell with vacuum): from 89 s (110 atoms, 9 k-points) to 7.0 min (132 atoms, 32 k-points) on 16 vCPUs (AMD EPYC), summing to 11 min.", "r²SCAN+U single point with band energies, 2 runs (22 atoms, bands at 1 k-point): 12 s (3×3×3 k-mesh) and 14 s (32 k-points) on 4 vCPUs (AMD EPYC).", "HSE06 single point with band energies (22 atoms, 32 k-points, bands at 1 k-point): 29 s on 16 vCPUs (AMD EPYC).", "HSE06 single point, 3 runs (cell with vacuum): from 62 s (66 atoms, 4 k-points) to 8.1 min (88 atoms, 6 k-points) on 16 vCPUs (AMD EPYC), summing to 11 min.", "Together these used 22 vCPU-hours.", "These runs were for 6 cuts of its faces together."]}}